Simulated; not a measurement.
{"formula": "VO(SeO4)", "space_group": "C2/c", "property": "effective masses", "method": {"name": "r²SCAN without spin–orbit coupling or phonons, as the bare bands' conductivity masses, averaged over each edge's carriers at 300 K", "program": "The DFT code and BoltzTraP2 26.3.1", "known_error": "We have no test on magnets or on bands as narrow as its holes', whose masses depend strongly on the functional, and whose real carriers often hop as small polarons."}, "notes": ["A carrier's mass is the harmonic mean over directions.", "The distance to the next band is the least at one k-point, among the states within 0.1 eV of the edge.", "The moments are held in their order, which a real crystal may have lost at 300 K. Another order, even of nearly the same energy, can halve or double a heavy mass.", "The remaining notes are on the crystal's structure and ground state.", "r²SCAN can choose the wrong magnetic order, or give one to a crystal that really has none."], "caution": "Some of these results are doubtful; see the notes after them.", "values": {"electron_mass_mₑ": 1.6, "electron_masses_by_direction_mₑ": {"along c": 0.56, "normal to the bc plane": 8.8, "along b": 37}, "electron_density_of_states_mass_mₑ": 5.1, "effective_density_of_conduction_states_at_300_K_per_cm3": 2.9e+20, "distance_to_the_next_conduction_band_of_its_spin_eV": 0.0, "hole_mass_mₑ": 14, "hole_masses_by_direction_mₑ": {"normal to the bc plane": 7.9, "along b": 22, "along c": 25}, "hole_density_of_states_mass_mₑ": 13, "effective_density_of_valence_states_at_300_K_per_cm3": 1.2e+21, "distance_to_the_next_valence_band_of_its_spin_eV": 0.0}, "structure": {"cell": {"a": 7.436, "b": 7.559, "c": 7.055, "beta": 118.76}, "sites": [["V", "4a", 0, 0, 0], ["Se", "4e", 0, 0.3802, 0.25], ["O", "4e", 0, 0.9546, 0.25], ["O", "8f", 0.0149, 0.2602, 0.4523], ["O", "8f", 0.1955, 0.4832, 0.8413]], "relaxed_in": "r²SCAN", "starting_structure": "a calculated one from the Alexandria database"}, "ground_state": {"method": "r²SCAN", "program": "dft", "energy_above_hull_meV_per_atom": 124, "magnetic_order": "antiferromagnetic"}, "notes_on_the_results": {"notes": ["The gap of these bands, 0.55 eV, is well under HSE06's, 2.57, but HSE06 can overstate the gaps of such compounds, so either may be the nearer.", "The real crystal may be a metal, without these band edges.", "The magnetic cell is twice as large as the crystal's primitive cell. That folds the bands, so the next band can be the same one, brought from another wavevector.", "The remaining notes are on the crystal's structure and ground state.", "Another structure of this formula, one built by analogy with a form of VSO₅, in space group Pnma, lies 27 meV per atom below the crystal.", "Without a U, the gap in r²SCAN of a compound with moments on an open d shell can be several times too narrow."]}, "run_times": {"this_property": ["r²SCAN single point with band energies, 6 runs (28 atoms, 120 k-points, spin-polarised): from 16 s (bands at 1 k-point) to 66 s (bands at 320 k-points) on 16 vCPUs (AMD EPYC), summing to 4.6 min.", "BoltzTraP2, band interpolation and Boltzmann transport (28 atoms, 8 bands, 560 irreducible k-points): 6 s on 4 vCPUs (AMD EPYC).", "Together these used 74 vCPU-minutes."]}}